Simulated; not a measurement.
{"material": "amorphous Zr₀.₆Ti₀.₄O₁.₂₂N₀.₅₂ on GaN", "family": "amorphous insulators on GaN and silicon carbide", "design": {"channel": "GaN", "host": "Zr", "guest": "Ti", "share": 0.4, "nitrogen": 0.3}, "what": "one cell of amorphous Zr₀.₆Ti₀.₄O₁.₂₂N₀.₅₂", "formula": "Ti15Zr23N20O46", "method": "Quenched from the melt with the learned potential PET-MAD, which also gave the vibrations, and relaxed with its cell in r²SCAN (our DFT code). The gap with vibrations is from one snapshot, so its difference from the gap at rest is noisy. A gap is at Γ. It passes over one filled level for every 20 anions, and up to as many empty ones that are spread over fewer than ten atoms. The optical permittivity is from r²SCAN in VASP.", "check_against_measurements": {"summary": "Barriers for holes were compared with 18 photoemission values from three groups, mostly of simple oxides on GaN. A change of insulator within one group's values was 0.63 eV off, against 1.03 eV for predicting no change, but among the metal oxides alone it was hardly better than predicting no change. Barriers for electrons failed the same check (1.6 eV off, no better than no change), and oxynitrides, the interface's own dipole and the other properties are unchecked.", "properties": {"barrier for holes": {"bar": "missed, with an error in a change of 0.63 eV, where 0.5 was allowed and predicting no change gives 1.03", "least_change_taken_as_resolved": "0.65 eV"}}, "failed": {"barrier for electrons": "an error in a change of 1.63 eV, against a bar of 0.50 and 1.60 for predicting no change"}}, "known_limit": "Against 12 measured cases on GaN and SiC, ten of this method's conduction edges were within about 0.8 eV, as often high as low. MgO's was about 3 eV too low, and that of an oxide of Al and Ti 1.5 eV too high. So a change in the barrier for electrons between insulators was no better than predicting none.", "caveats": ["By our own rule, a cell is partly crystallised if its cations' strongest Bragg peak is over half a perfect crystal's. Glassy ones have 0.15 to 0.4 of it, and some lie between.", "The hybrid's gaps of these glasses can miss those of real films by about 2 eV either way. Silica's is 9.9 eV against a measured 8.9 (Afanas'ev and Stesmans, 2000), and MgO's barriers on GaN are 2.3 eV for holes and 0.1 for electrons, against a measured 1.2 and 2.8 (Supardan and colleagues, 2019)."], "quench_ps": 14.1, "partly_crystallised": false, "density_g_cm3": 4.926, "optical_permittivity_zz": 5.923, "gap_ev": {"r2scan": 2.582, "hse06": 3.512, "dielectric_dependent_pbe0": 3.629, "dielectric_dependent_pbe0_with_vibrations": 3.426}, "cations": {"Ti": {"anions_around": 5.667, "median_bond_angstrom": 1.967}, "Zr": {"anions_around": 6.348, "median_bond_angstrom": 2.161}}, "largest_force_left_ev_angstrom": 0.023, "structure_from_learned_potential": {"lattice_angstrom": [[10.885, 0.0, 0.0], [0.0, 10.885, 0.0], [0.0, 0.0, 10.885]], "sites_fractional": [["O", 0.1415, 0.426, 0.3439], ["O", 0.1387, 0.4051, 0.8064], ["O", 0.015, 0.6835, 0.2023], ["O", 0.8935, 0.5584, 0.4128], ["N", 0.2499, 0.9724, 0.8592], ["O", 0.3682, 0.3102, 0.7583], ["Zr", 0.3959, 0.0803, 0.272], ["Zr", 0.3393, 0.6876, 0.7623], ["Zr", 0.4103, 0.9049, 0.0357], ["O", 0.4083, 0.4073, 0.2221], ["Zr", 0.5591, 0.3683, 0.117], ["O", 0.018, 0.8981, 0.0701], ["N", 0.5499, 0.2144, 0.2589], ["Zr", 0.6762, 0.1037, 0.9117], ["Zr", 0.8784, 0.8208, 0.2034], ["O", 0.8059, 0.0644, 0.5668], ["Ti", 0.3775, 0.6459, 0.0728], ["O", 0.2831, 0.8319, 0.6377], ["N", 0.0936, 0.5557, 0.0119], ["O", 0.8965, 0.4105, 0.8923], ["Ti", 0.7691, 0.5507, 0.2778], ["Ti", 0.1075, 0.8761, 0.4609], ["Zr", 0.5747, 0.8419, 0.2966], ["O", 0.3393, 0.5454, 0.4217], ["N", 0.698, 0.2264, 0.0567], ["N", 0.9559, 0.4013, 0.2211], ["Zr", 0.6486, 0.299, 0.4195], ["O", 0.0257, 0.7674, 0.5765], ["O", 0.9846, 0.9101, 0.3484], ["N", 0.5432, 0.9302, 0.6351], ["Ti", 0.3885, 0.9512, 0.5521], ["O", 0.5565, 0.1633, 0.7597], ["O", 0.2302, 0.9934, 0.428], ["N", 0.5275, 0.6524, 0.7113], ["Zr", 0.8824, 0.0625, 0.4027], ["N", 0.4294, 0.7646, 0.1937], ["Ti", 0.6693, 0.106, 0.1942], ["N", 0.9965, 0.0217, 0.8379], ["O", 0.2318, 0.201, 0.9366], ["Ti", 0.2017, 0.4531, 0.6536], ["N", 0.3399, 0.1096, 0.6224], ["N", 0.3609, 0.5211, 0.6568], ["O", 0.7929, 0.2062, 0.7774], ["Zr", 0.6567, 0.784, 0.6942], ["Zr", 0.2497, 0.3848, 0.958], ["Ti", 0.0807, 0.267, 0.219], ["Ti", 0.3369, 0.6897, 0.3307], ["N", 0.0268, 0.7595, 0.8653], ["O", 0.2018, 0.7605, 0.3838], ["O", 0.5744, 0.1711, 0.5291], ["Zr", 0.4915, 0.4563, 0.8072], ["O", 0.7672, 0.7303, 0.5578], ["Zr", 0.677, 0.6384, 0.9947], ["Zr", 0.1165, 0.0551, 0.9957], ["N", 0.0065, 0.1878, 0.092], ["N", 0.0205, 0.2488, 0.6164], ["O", 0.7687, 0.9875, 0.0263], ["O", 0.8766, 0.549, 0.6982], ["O", 0.834, 0.7406, 0.0424], ["O", 0.1675, 0.6206, 0.7328], ["O", 0.5232, 0.55, 0.0636], ["O", 0.4494, 0.3358, 0.9689], ["Zr", 0.777, 0.3886, 0.7301], ["Ti", 0.9434, 0.1168, 0.687], ["O", 0.2593, 0.3248, 0.5418], ["N", 0.5406, 0.9868, 0.1676], ["O", 0.4633, 0.3584, 0.4584], ["Zr", 0.3641, 0.1195, 0.827], ["O", 0.1886, 0.3665, 0.1266], ["Ti", 0.0876, 0.5268, 0.189], ["Zr", 0.977, 0.381, 0.4568], ["O", 0.7564, 0.7307, 0.839], ["Zr", 0.8671, 0.8765, 0.9081], ["O", 0.6436, 0.486, 0.3764], ["O", 0.5293, 0.7613, 0.9669], ["O", 0.7787, 0.1959, 0.3234], ["O", 0.4909, 0.7161, 0.4296], ["Zr", 0.1697, 0.1537, 0.5156], ["O", 0.7343, 0.9638, 0.7813], ["N", 0.7266, 0.7123, 0.2525], ["Ti", 0.4286, 0.2631, 0.6032], ["N", 0.7359, 0.4759, 0.1224], ["Zr", 0.4995, 0.5532, 0.5273], ["O", 0.8021, 0.3495, 0.5327], ["O", 0.2611, 0.6001, 0.1939], ["O", 0.0219, 0.1939, 0.3779], ["O", 0.5913, 0.3991, 0.6492], ["O", 0.2826, 0.0196, 0.1265], ["Zr", 0.0201, 0.5579, 0.8382], ["Ti", 0.3134, 0.3836, 0.3502], ["Zr", 0.1177, 0.8934, 0.7461], ["Ti", 0.1045, 0.7396, 0.0229], ["O", 0.3494, 0.5457, 0.9043], ["Ti", 0.9127, 0.6454, 0.5587], ["O", 0.6679, 0.4822, 0.8644], ["O", 0.2608, 0.2133, 0.3279], ["N", 0.4643, 0.9625, 0.3989], ["O", 0.7597, 0.9629, 0.2894], ["O", 0.0642, 0.5028, 0.5629], ["Ti", 0.6422, 0.0638, 0.6481], ["O", 0.4971, 0.0384, 0.9337], ["Zr", 0.862, 0.3371, 0.0597], ["N", 0.2729, 0.7606, 0.9843], ["N", 0.0552, 0.0073, 0.5887]]}, "structure_after_r2scan": {"lattice_angstrom": [[10.672, -0.033, 0.082], [-0.033, 10.986, 0.102], [0.082, 0.102, 11.021]], "sites_fractional": [["O", 0.1452, 0.4234, 0.3409], ["O", 0.1323, 0.4074, 0.8086], ["O", 0.0109, 0.6781, 0.2], ["O", 0.8971, 0.5546, 0.4143], ["N", 0.2548, 0.9728, 0.8683], ["O", 0.3615, 0.3147, 0.7543], ["Zr", 0.392, 0.0746, 0.2728], ["Zr", 0.3361, 0.6848, 0.7569], ["Zr", 0.4082, 0.908, 0.0319], ["O", 0.4109, 0.407, 0.2239], ["Zr", 0.5567, 0.3699, 0.111], ["O", 0.0144, 0.896, 0.0718], ["N", 0.5474, 0.2117, 0.2543], ["Zr", 0.676, 0.1135, 0.91], ["Zr", 0.8842, 0.8184, 0.2114], ["O", 0.8104, 0.0603, 0.5662], ["Ti", 0.3772, 0.651, 0.0733], ["O", 0.2825, 0.8349, 0.6396], ["N", 0.0853, 0.5543, 0.0124], ["O", 0.8934, 0.4079, 0.8895], ["Ti", 0.7747, 0.5516, 0.2789], ["Ti", 0.1117, 0.8751, 0.4673], ["Zr", 0.5784, 0.8432, 0.2962], ["O", 0.3467, 0.5413, 0.4179], ["N", 0.6985, 0.2339, 0.0533], ["N", 0.9536, 0.3993, 0.2263], ["Zr", 0.6506, 0.2963, 0.4109], ["O", 0.0234, 0.7649, 0.5758], ["O", 0.9877, 0.9099, 0.3548], ["N", 0.5478, 0.9319, 0.636], ["Ti", 0.393, 0.9529, 0.5524], ["O", 0.5518, 0.1676, 0.7546], ["O", 0.2368, 0.995, 0.4297], ["N", 0.5278, 0.6516, 0.7095], ["Zr", 0.8807, 0.0602, 0.3999], ["N", 0.4317, 0.7629, 0.1927], ["Ti", 0.6695, 0.1065, 0.1883], ["N", 0.9983, 0.021, 0.8416], ["O", 0.2267, 0.2018, 0.9363], ["Ti", 0.2022, 0.447, 0.6543], ["N", 0.3429, 0.11, 0.6219], ["N", 0.3589, 0.5251, 0.6521], ["O", 0.7908, 0.2033, 0.7696], ["Zr", 0.6586, 0.7836, 0.6973], ["Zr", 0.2451, 0.3849, 0.9544], ["Ti", 0.0795, 0.2668, 0.2215], ["Ti", 0.3383, 0.6867, 0.3297], ["N", 0.0228, 0.7615, 0.8708], ["O", 0.2048, 0.7617, 0.3877], ["O", 0.5823, 0.1729, 0.5301], ["Zr", 0.4894, 0.4586, 0.8053], ["O", 0.7634, 0.7238, 0.5603], ["Zr", 0.6752, 0.6374, 0.9889], ["Zr", 0.1152, 0.0562, 0.0016], ["N", 0.0051, 0.1884, 0.0978], ["N", 0.0253, 0.2452, 0.6184], ["O", 0.766, 0.0017, 0.0231], ["O", 0.8772, 0.5446, 0.6941], ["O", 0.8112, 0.7558, 0.0524], ["O", 0.1612, 0.619, 0.7313], ["O", 0.517, 0.5488, 0.0532], ["O", 0.4453, 0.3372, 0.9651], ["Zr", 0.7763, 0.3867, 0.7275], ["Ti", 0.947, 0.113, 0.6872], ["O", 0.2611, 0.3231, 0.5406], ["N", 0.5378, 0.9855, 0.1667], ["O", 0.4684, 0.3552, 0.4602], ["Zr", 0.3621, 0.1242, 0.8274], ["O", 0.1856, 0.3691, 0.1236], ["Ti", 0.0895, 0.523, 0.186], ["Zr", 0.9796, 0.3797, 0.4569], ["O", 0.7631, 0.7278, 0.8385], ["Zr", 0.8599, 0.8803, 0.9144], ["O", 0.6478, 0.4839, 0.3773], ["O", 0.5282, 0.7649, 0.9647], ["O", 0.7783, 0.1899, 0.3165], ["O", 0.4919, 0.7161, 0.427], ["Zr", 0.1733, 0.1533, 0.5161], ["O", 0.7325, 0.9651, 0.7861], ["N", 0.7345, 0.7112, 0.2731], ["Ti", 0.4353, 0.2617, 0.6055], ["N", 0.7351, 0.4829, 0.1198], ["Zr", 0.5055, 0.5541, 0.5237], ["O", 0.8026, 0.3436, 0.5282], ["O", 0.2596, 0.6012, 0.1952], ["O", 0.0213, 0.1927, 0.3811], ["O", 0.5919, 0.4022, 0.6507], ["O", 0.2762, 0.0137, 0.1285], ["Zr", 0.0143, 0.5609, 0.8378], ["Ti", 0.3169, 0.3807, 0.354], ["Zr", 0.1208, 0.8968, 0.755], ["Ti", 0.1004, 0.7378, 0.023], ["O", 0.343, 0.5468, 0.8988], ["Ti", 0.9132, 0.6419, 0.5556], ["O", 0.6673, 0.48, 0.8614], ["O", 0.2616, 0.2126, 0.3274], ["N", 0.4718, 0.9628, 0.4001], ["O", 0.7608, 0.961, 0.2848], ["O", 0.0693, 0.4977, 0.5595], ["Ti", 0.6469, 0.066, 0.6504], ["O", 0.4945, 0.0513, 0.9391], ["Zr", 0.8626, 0.3437, 0.0611], ["N", 0.2706, 0.7583, 0.983], ["N", 0.0612, 0.0033, 0.5955]]}, "run_times": ["r²SCAN and HSE06 on the channel's crystal in our DFT code (4 atoms): 11 s on 16 vCPUs (Intel Xeon).", "melt, quench and vibrations of the glass with PET-MAD, 6 runs (104 atoms): 2,060 to 2,175 s each on 4 vCPUs (AMD EPYC).", "r²SCAN relaxation of the glass in our DFT code, 6 runs (104 atoms): 117 to 551 s each on 16 vCPUs (AMD EPYC, Intel Xeon).", "levels of the glass in our DFT code, once with HSE06 and twice with dielectric-dependent PBE0, 6 runs (104 atoms): 283 to 658 s each on 16 vCPUs (AMD EPYC, Intel Xeon).", "melt and quench of the insulator on the channel with PET-MAD, 10 runs (285 atoms): 1,115 to 1,453 s each on 16 vCPUs (AMD EPYC, Intel Xeon).", "r²SCAN relaxation of the stack in our DFT code, 10 runs (375 atoms): 290 to 982 s each on 16 vCPUs (AMD EPYC, Intel Xeon)."]}